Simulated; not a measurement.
{"material": "amorphous Al₀.₇Y₀.₃O₁.₅ on Si", "family": "amorphous insulators on silicon, germanium and other cubic channels", "design": {"channel": "Si", "host": "Al", "guest": "Y", "share": 0.3, "nitrogen": 0}, "what": "one periodic stack of amorphous Al₀.₇Y₀.₃O₁.₅ and Si(001), with two interfaces", "formula": "Al35Y15O91Si88", "method": "A stack is periodic, with two abrupt interfaces on Si(001), and has no native oxide, interlayer, hydrogen or fixed charge. The insulator has just enough extra anions to take the electrons of the faces' cut bonds. The insulator was melted and quenched between the faces by the learned potential PET-MAD, with every mass set to 25 u, under restraints that keep the channel whole, its back bonds free of anions, the anions apart and the film unpolarised. Then r²SCAN relaxed it for up to about eight steps at one k-point, with the channel's inner planes held, and lined up the two sides by the potentials at their atoms. The insulator's edges are medians over 6 cells of the glass alone, which PET-MAD quenched and r²SCAN relaxed. They are from PBE0 with 1/ε∞ of exact exchange, in one snapshot of PET-MAD's zero-point and 300 K vibrations. The channel's edges are HSE06's at r²SCAN's lattice, with the valence edge raised as spin–orbit coupling raises r²SCAN's. The code is our DFT code, but for the channel's lattice and spin–orbit shift and the glass's ε∞, which are VASP's.", "check_against_measurements": {"summary": "This method failed its check, against internal photoemission from one group on 12 channels and photoemission from seven groups on silicon. Between channels, a change in the insulator's conduction edge over the channel's valence edge was 0.68 eV off (root mean square), where 0.5 was allowed and predicting no change gives 0.70. A change of insulator was 0.69 eV off for electrons, against 0.64, and 0.87 for holes, against 0.92. Without silica, both were about twice as far off as predicting no change. Against internal photoemission, the conduction edges of insulators other than silica lay 0.5 eV too low on silicon, on average, and 0.5 eV too high on germanium. Barriers for holes were 0.7 eV too high on average, and Al₂O₃'s and HfO₂'s on silicon 0.9 to 2.3 eV too high. Nine of the alloy channels weren't compared, SiGe among them. The channel's gap, which the barrier for electrons subtracts, is unchecked, as are the density, the permittivity and the bonds.", "properties": {}}, "caveats": ["The potential feels no long-range field, and it sets where the ions near the interface end up, and so the interface's dipole. Melting eight pairs again in r²SCAN moved their mean barriers by up to 0.7 eV, and the standard errors leave that out.", "A stack has a gap if r²SCAN gives it over 0.3 eV at its one k-point. The others are averaged in, and the mean is unsound if they are the majority.", "By our own rule, a cell is partly crystallised if its cations' strongest Bragg peak is over half a perfect crystal's. Glassy ones have 0.15 to 0.4 of it, and some lie between.", "The hybrid's gaps of these glasses can miss those of real films by about 2 eV either way. Silica's is 9.9 eV against a measured 8.9 (Afanas'ev and Stesmans, 2000)."], "why_null": "On silicon, melts by this potential put the conduction edges of Al₂O₃, AlN and ZrO₂ 0.9 to 1.7 eV below those from internal photoemission, so such melts' barriers are left null where the cations are mostly Al or mostly Zr.", "against_photoemission": "This very pair wasn't compared. In the check's Al₂O₃ on Si, the insulator's conduction edge over the channel's valence edge is 1.37 eV below the median of 4 series of measurements (whose values span 0.6 eV), and the barrier for holes is 1.87 eV above the median of 6 series of measurements (whose values span 1.0 eV). This design may miss by another amount.", "this_stack": {"electron_barrier_ev": null, "hole_barrier_ev": null, "r2scan_gap_at_one_k_point_ev": 1.233}, "mean_of_all_stacks": {"electron_barrier_ev": null, "hole_barrier_ev": null, "percent_with_a_gap": 100.0}, "partly_crystallised": false, "strongest_bragg_peak_of_the_cations": 0.256, "mean_atom_of_the_channel_faces": {"bonds_to_insulator_anions": 2.0, "bonds_to_insulator_cations": 0.0, "bonds_along_the_face": 0.0, "share_with_under_four_bonds": 0.0}, "largest_force_left_ev_angstrom": 0.038, "quench_ps": 14.1, "structure_from_learned_potential": {"lattice_angstrom": [[10.88, 0.0, 0.0], [0.0, 10.88, 0.0], [0.0, 0.0, 30.994]], "sites_fractional": [["Si", 0.99, 0.9809, 0.4375], ["Si", 0.2615, 0.2835, 0.4407], ["Si", 0.9659, 0.5102, 0.4443], ["Si", 0.281, 0.7709, 0.4402], ["Si", 0.4803, 0.9862, 0.4398], ["Si", 0.7704, 0.2918, 0.4409], ["Si", 0.4788, 0.4804, 0.4383], ["Si", 0.7606, 0.7879, 0.4417], ["Si", 0.1181, 0.3953, 0.3995], ["Si", 0.3705, 0.1344, 0.3984], ["Si", 0.1306, 0.8713, 0.3954], ["Si", 0.378, 0.6267, 0.3951], ["Si", 0.6245, 0.3793, 0.3943], ["Si", 0.8777, 0.1353, 0.3997], ["Si", 0.6242, 0.8873, 0.3949], ["Si", 0.859, 0.6341, 0.3964], ["Si", 0.0046, 0.256, 0.3538], ["Si", 0.2518, 0.003, 0.3523], ["Si", 0.9988, 0.7486, 0.3523], ["Si", 0.2484, 0.5046, 0.3519], ["Si", 0.5012, 0.2485, 0.352], ["Si", 0.755, 0.0093, 0.3523], ["Si", 0.5043, 0.7517, 0.3517], ["Si", 0.7469, 0.5037, 0.3506], ["Si", 0.125, 0.125, 0.3071], ["Si", 0.375, 0.375, 0.3071], ["Si", 0.125, 0.625, 0.3071], ["Si", 0.375, 0.875, 0.3071], ["Si", 0.625, 0.125, 0.3071], ["Si", 0.875, 0.375, 0.3071], ["Si", 0.625, 0.625, 0.3071], ["Si", 0.875, 0.875, 0.3071], ["Si", 0.0, 0.0, 0.2633], ["Si", 0.25, 0.25, 0.2633], ["Si", 0.0, 0.5, 0.2633], ["Si", 0.25, 0.75, 0.2633], ["Si", 0.5, 0.0, 0.2633], ["Si", 0.75, 0.25, 0.2633], ["Si", 0.5, 0.5, 0.2633], ["Si", 0.75, 0.75, 0.2633], ["Si", 0.125, 0.375, 0.2194], ["Si", 0.375, 0.125, 0.2194], ["Si", 0.125, 0.875, 0.2194], ["Si", 0.375, 0.625, 0.2194], ["Si", 0.625, 0.375, 0.2194], ["Si", 0.875, 0.125, 0.2194], ["Si", 0.625, 0.875, 0.2194], ["Si", 0.875, 0.625, 0.2194], ["Si", 0.0, 0.25, 0.1755], ["Si", 0.25, 0.0, 0.1755], ["Si", 0.0, 0.75, 0.1755], ["Si", 0.25, 0.5, 0.1755], ["Si", 0.5, 0.25, 0.1755], ["Si", 0.75, 0.0, 0.1755], ["Si", 0.5, 0.75, 0.1755], ["Si", 0.75, 0.5, 0.1755], ["Si", 0.125, 0.125, 0.1316], ["Si", 0.375, 0.375, 0.1316], ["Si", 0.125, 0.625, 0.1316], ["Si", 0.375, 0.875, 0.1316], ["Si", 0.625, 0.125, 0.1316], ["Si", 0.875, 0.375, 0.1316], ["Si", 0.625, 0.625, 0.1316], ["Si", 0.875, 0.875, 0.1316], ["Si", 0.0013, 0.9996, 0.0869], ["Si", 0.2567, 0.2439, 0.0868], ["Si", 0.9997, 0.5021, 0.0904], ["Si", 0.2501, 0.7513, 0.089], ["Si", 0.511, 0.9927, 0.0858], ["Si", 0.7441, 0.2516, 0.0879], ["Si", 0.5001, 0.4982, 0.0867], ["Si", 0.7483, 0.7546, 0.0853], ["Si", 0.1235, 0.3749, 0.0487], ["Si", 0.3898, 0.119, 0.0429], ["Si", 0.133, 0.8782, 0.0441], ["Si", 0.3735, 0.627, 0.0451], ["Si", 0.6183, 0.3701, 0.0411], ["Si", 0.8727, 0.1274, 0.0453], ["Si", 0.631, 0.8718, 0.0333], ["Si", 0.8835, 0.6311, 0.046], ["Si", 0.9699, 0.2844, 0.0073], ["Si", 0.2764, 0.984, 0.0001], ["Si", 0.0332, 0.7305, 0.0018], ["Si", 0.2291, 0.5129, 0.006], ["Si", 0.5256, 0.2172, 0.9922], ["Si", 0.7523, 0.0273, 0.9926], ["Si", 0.4645, 0.7609, 0.994], ["Si", 0.7676, 0.49, 0.0074], ["O", 0.3871, 0.2094, 0.6192], ["Al", 0.7433, 0.369, 0.6939], ["Y", 0.3314, 0.5374, 0.9049], ["Al", 0.4714, 0.6913, 0.8054], ["O", 0.3458, 0.4873, 0.7169], ["O", 0.6916, 0.5917, 0.8829], ["O", 0.1042, 0.6696, 0.8142], ["O", 0.5894, 0.1431, 0.8619], ["Al", 0.7026, 0.5794, 0.7691], ["Al", 0.2921, 0.4453, 0.5822], ["O", 0.4226, 0.4254, 0.5502], ["O", 0.5477, 0.0159, 0.4883], ["O", 0.1478, 0.8734, 0.8754], ["O", 0.1262, 0.7615, 0.6473], ["O", 0.1327, 0.6208, 0.9892], ["Al", 0.1111, 0.2992, 0.7823], ["O", 0.7543, 0.1632, 0.7976], ["O", 0.9347, 0.6856, 0.5731], ["O", 0.2834, 0.4385, 0.9648], ["O", 0.6387, 0.7094, 0.6345], ["O", 0.7562, 0.2102, 0.7013], ["O", 0.6436, 0.1261, 0.9804], ["O", 0.6371, 0.0082, 0.6557], ["O", 0.7583, 0.9262, 0.7599], ["Y", 0.5423, 0.3504, 0.6016], ["O", 0.5415, 0.546, 0.4794], ["Al", 0.8394, 0.6195, 0.8584], ["O", 0.8736, 0.7151, 0.6676], ["O", 0.4888, 0.6777, 0.9489], ["Al", 0.1331, 0.9253, 0.749], ["O", 0.9474, 0.9428, 0.5674], ["O", 0.724, 0.3805, 0.8315], ["Al", 0.747, 0.1301, 0.8556], ["O", 0.0294, 0.9955, 0.7915], ["Y", 0.7341, 0.8415, 0.6906], ["O", 0.1487, 0.3606, 0.6666], ["Al", 0.4748, 0.2322, 0.8877], ["O", 0.3542, 0.6705, 0.8438], ["O", 0.6455, 0.5161, 0.5709], ["O", 0.6981, 0.8127, 0.9303], ["O", 0.8774, 0.4091, 0.6661], ["O", 0.3749, 0.4512, 0.6329], ["O", 0.7941, 0.9748, 0.8571], ["O", 0.9945, 0.6034, 0.4831], ["O", 0.3305, 0.169, 0.8765], ["O", 0.1556, 0.7929, 0.5634], ["Al", 0.6474, 0.6654, 0.9335], ["Y", 0.5013, 0.5918, 0.6876], ["O", 0.5714, 0.1772, 0.5655], ["O", 0.9775, 0.1904, 0.5432], ["O", 0.7132, 0.5593, 0.9665], ["Al", 0.3753, 0.8669, 0.761], ["O", 0.0435, 0.2696, 0.7306], ["O", 0.7052, 0.7843, 0.4917], ["O", 0.4623, 0.2446, 0.9457], ["O", 0.8309, 0.1629, 0.6101], ["Al", 0.8842, 0.3433, 0.8478], ["Y", 0.186, 0.0588, 0.8421], ["Al", 0.5239, 0.5433, 0.5343], ["O", 0.5578, 0.8796, 0.57], ["O", 0.9799, 0.269, 0.8128], ["O", 0.0655, 0.5817, 0.7094], ["O", 0.8426, 0.019, 0.9442], ["Al", 0.9428, 0.1444, 0.9217], ["Y", 0.7995, 0.5944, 0.6148], ["O", 0.8737, 0.393, 0.4566], ["Y", 0.9995, 0.3037, 0.6033], ["Al", 0.0162, 0.727, 0.6908], ["Al", 0.1108, 0.1298, 0.5156], ["Al", 0.3081, 0.3785, 0.6784], ["Al", 0.6682, 0.2976, 0.7832], ["O", 0.2123, 0.5789, 0.5707], ["O", 0.2391, 0.1956, 0.788], ["O", 0.6544, 0.6692, 0.7266], ["Al", 0.6099, 0.4772, 0.8538], ["O", 0.4379, 0.6778, 0.554], ["O", 0.3815, 0.8791, 0.4529], ["O", 0.4227, 0.0233, 0.7526], ["O", 0.2235, 0.0707, 0.9637], ["O", 0.9954, 0.7908, 0.9553], ["O", 0.1873, 0.3253, 0.5772], ["Al", 0.277, 0.7017, 0.5408], ["O", 0.1961, 0.4136, 0.881], ["O", 0.1173, 0.1533, 0.6345], ["O", 0.7422, 0.0299, 0.5301], ["O", 0.9424, 0.4927, 0.8615], ["O", 0.1949, 0.2231, 0.4817], ["O", 0.2039, 0.0745, 0.5585], ["Al", 0.0277, 0.464, 0.6753], ["Al", 0.2439, 0.1856, 0.5971], ["Al", 0.2833, 0.8226, 0.6615], ["O", 0.262, 0.8484, 0.7167], ["O", 0.0717, 0.1283, 0.8907], ["O", 0.8397, 0.2284, 0.8872], ["Al", 0.6395, 0.9029, 0.5217], ["O", 0.2391, 0.7176, 0.4869], ["O", 0.0215, 0.5199, 0.621], ["Y", 0.4865, 0.0364, 0.6117], ["O", 0.1526, 0.6424, 0.8916], ["O", 0.6244, 0.4319, 0.6631], ["O", 0.9066, 0.7633, 0.8773], ["O", 0.8116, 0.6493, 0.8034], ["Al", 0.7714, 0.0999, 0.6588], ["O", 0.4892, 0.4015, 0.878], ["O", 0.0522, 0.0039, 0.485], ["O", 0.1128, 0.0481, 0.7136], ["O", 0.6927, 0.249, 0.4827], ["O", 0.2441, 0.8794, 0.7967], ["O", 0.016, 0.2351, 0.9605], ["O", 0.5221, 0.2364, 0.7732], ["Y", 0.9898, 0.7888, 0.517], ["Y", 0.2146, 0.5972, 0.7561], ["Al", 0.5153, 0.7454, 0.6001], ["O", 0.366, 0.8704, 0.9818], ["Al", 0.0834, 0.656, 0.5963], ["O", 0.7189, 0.4221, 0.7485], ["Al", 0.1473, 0.1939, 0.6925], ["O", 0.3099, 0.2325, 0.7053], ["O", 0.8884, 0.871, 0.4527], ["O", 0.374, 0.3789, 0.4537], ["Al", 0.1081, 0.5198, 0.8485], ["Y", 0.1028, 0.9542, 0.6086], ["O", 0.0204, 0.8096, 0.7387], ["O", 0.8731, 0.997, 0.6828], ["Y", 0.9135, 0.1082, 0.7441], ["O", 0.5056, 0.848, 0.8028], ["Al", 0.6294, 0.1428, 0.5155], ["Al", 0.0595, 0.7676, 0.9049], ["Y", 0.5961, 0.0203, 0.7905], ["Al", 0.8118, 0.889, 0.9054], ["Y", 0.2151, 0.2447, 0.9286], ["Al", 0.215, 0.762, 0.8407], ["O", 0.3047, 0.9526, 0.6302], ["O", 0.1521, 0.4487, 0.7962], ["O", 0.4001, 0.6987, 0.7543], ["O", 0.4062, 0.7314, 0.6444], ["Al", 0.8681, 0.079, 0.5616], ["O", 0.8687, 0.3867, 0.9922], ["Al", 0.3737, 0.181, 0.7553], ["Y", 0.902, 0.8413, 0.8002], ["O", 0.5733, 0.5652, 0.8066]]}, "structure_after_r2scan": {"lattice_angstrom": [[10.88, 0.0, 0.0], [0.0, 10.88, 0.0], [0.0, 0.0, 30.994]], "sites_fractional": [["Si", 0.9872, 0.9769, 0.4362], ["Si", 0.2605, 0.2795, 0.4398], ["Si", 0.9648, 0.5048, 0.4425], ["Si", 0.2758, 0.7702, 0.4389], ["Si", 0.4774, 0.982, 0.4382], ["Si", 0.7692, 0.2882, 0.4406], ["Si", 0.4766, 0.4772, 0.4368], ["Si", 0.7588, 0.7845, 0.44], ["Si", 0.117, 0.3918, 0.3992], ["Si", 0.3696, 0.1321, 0.3979], ["Si", 0.1274, 0.8699, 0.394], ["Si", 0.3751, 0.6252, 0.395], ["Si", 0.6239, 0.3768, 0.394], ["Si", 0.8761, 0.1334, 0.3996], ["Si", 0.623, 0.8855, 0.3938], ["Si", 0.8573, 0.6304, 0.3958], ["Si", 0.0036, 0.2544, 0.3534], ["Si", 0.2513, 0.0016, 0.3517], ["Si", 0.9963, 0.746, 0.3516], ["Si", 0.2468, 0.5021, 0.3515], ["Si", 0.5002, 0.2471, 0.3515], ["Si", 0.7544, 0.0082, 0.3518], ["Si", 0.5021, 0.7498, 0.3512], ["Si", 0.7456, 0.5016, 0.35], ["Si", 0.125, 0.125, 0.3071], ["Si", 0.375, 0.375, 0.3071], ["Si", 0.125, 0.625, 0.3071], ["Si", 0.375, 0.875, 0.3071], ["Si", 0.625, 0.125, 0.3071], ["Si", 0.875, 0.375, 0.3071], ["Si", 0.625, 0.625, 0.3071], ["Si", 0.875, 0.875, 0.3071], ["Si", 0.0, 0.0, 0.2633], ["Si", 0.25, 0.25, 0.2633], ["Si", 0.0, 0.5, 0.2633], ["Si", 0.25, 0.75, 0.2633], ["Si", 0.5, 0.0, 0.2633], ["Si", 0.75, 0.25, 0.2633], ["Si", 0.5, 0.5, 0.2633], ["Si", 0.75, 0.75, 0.2633], ["Si", 0.125, 0.375, 0.2194], ["Si", 0.375, 0.125, 0.2194], ["Si", 0.125, 0.875, 0.2194], ["Si", 0.375, 0.625, 0.2194], ["Si", 0.625, 0.375, 0.2194], ["Si", 0.875, 0.125, 0.2194], ["Si", 0.625, 0.875, 0.2194], ["Si", 0.875, 0.625, 0.2194], ["Si", 0.0, 0.25, 0.1755], ["Si", 0.25, 0.0, 0.1755], ["Si", 0.0, 0.75, 0.1755], ["Si", 0.25, 0.5, 0.1755], ["Si", 0.5, 0.25, 0.1755], ["Si", 0.75, 0.0, 0.1755], ["Si", 0.5, 0.75, 0.1755], ["Si", 0.75, 0.5, 0.1755], ["Si", 0.125, 0.125, 0.1316], ["Si", 0.375, 0.375, 0.1316], ["Si", 0.125, 0.625, 0.1316], ["Si", 0.375, 0.875, 0.1316], ["Si", 0.625, 0.125, 0.1316], ["Si", 0.875, 0.375, 0.1316], ["Si", 0.625, 0.625, 0.1316], ["Si", 0.875, 0.875, 0.1316], ["Si", 0.0027, 0.9973, 0.0869], ["Si", 0.2576, 0.2426, 0.0867], ["Si", 0.0005, 0.5007, 0.09], ["Si", 0.2508, 0.7489, 0.0884], ["Si", 0.5118, 0.9916, 0.0855], ["Si", 0.745, 0.2492, 0.0875], ["Si", 0.5009, 0.496, 0.0863], ["Si", 0.7495, 0.7523, 0.0852], ["Si", 0.1227, 0.3708, 0.0482], ["Si", 0.3884, 0.1156, 0.0424], ["Si", 0.1309, 0.8737, 0.0431], ["Si", 0.3722, 0.6215, 0.0442], ["Si", 0.6176, 0.3657, 0.0403], ["Si", 0.8737, 0.1236, 0.0451], ["Si", 0.6298, 0.8659, 0.0329], ["Si", 0.8815, 0.6269, 0.0452], ["Si", 0.9697, 0.2799, 0.0064], ["Si", 0.2775, 0.9769, 0.0], ["Si", 0.0304, 0.7256, 0.0008], ["Si", 0.2258, 0.5087, 0.0049], ["Si", 0.5249, 0.2112, 0.9919], ["Si", 0.7501, 0.0235, 0.9933], ["Si", 0.4637, 0.7542, 0.9933], ["Si", 0.7678, 0.4839, 0.0067], ["O", 0.382, 0.1991, 0.6185], ["Al", 0.742, 0.3523, 0.6919], ["Y", 0.3322, 0.5221, 0.9034], ["Al", 0.4727, 0.6749, 0.8043], ["O", 0.3468, 0.4685, 0.7147], ["O", 0.6895, 0.5776, 0.8813], ["O", 0.1087, 0.6496, 0.8119], ["O", 0.5897, 0.1258, 0.8606], ["Al", 0.7034, 0.5625, 0.7674], ["Al", 0.2886, 0.435, 0.5797], ["O", 0.4202, 0.4149, 0.5483], ["O", 0.5446, 0.0105, 0.4869], ["O", 0.1444, 0.856, 0.8732], ["O", 0.124, 0.7477, 0.6462], ["O", 0.1302, 0.6169, 0.9872], ["Al", 0.1102, 0.2782, 0.7812], ["O", 0.7546, 0.1466, 0.7966], ["O", 0.9357, 0.6771, 0.5706], ["O", 0.2779, 0.4321, 0.9635], ["O", 0.6389, 0.6987, 0.6325], ["O", 0.757, 0.1932, 0.6983], ["O", 0.6437, 0.122, 0.9788], ["O", 0.6332, 0.9939, 0.6535], ["O", 0.7597, 0.9128, 0.7583], ["Y", 0.5379, 0.339, 0.6], ["O", 0.5401, 0.5403, 0.4784], ["Al", 0.838, 0.6034, 0.8572], ["O", 0.8728, 0.7003, 0.6658], ["O", 0.4883, 0.6703, 0.9483], ["Al", 0.1323, 0.908, 0.7477], ["O", 0.9478, 0.9324, 0.5652], ["O", 0.7246, 0.3643, 0.8303], ["Al", 0.7484, 0.1128, 0.855], ["O", 0.0297, 0.9798, 0.7895], ["Y", 0.7319, 0.825, 0.6885], ["O", 0.1443, 0.3464, 0.6666], ["Al", 0.4745, 0.2159, 0.8868], ["O", 0.3569, 0.6567, 0.8433], ["O", 0.6422, 0.5057, 0.5701], ["O", 0.6989, 0.8007, 0.9286], ["O", 0.8748, 0.3968, 0.6637], ["O", 0.3691, 0.4396, 0.6308], ["O", 0.8019, 0.9597, 0.8577], ["O", 0.9965, 0.5973, 0.4814], ["O", 0.3299, 0.1526, 0.8759], ["O", 0.157, 0.7838, 0.5638], ["Al", 0.6456, 0.6548, 0.9323], ["Y", 0.5002, 0.5749, 0.686], ["O", 0.5672, 0.1665, 0.5645], ["O", 0.976, 0.1803, 0.5409], ["O", 0.7131, 0.55, 0.965], ["Al", 0.3743, 0.849, 0.7596], ["O", 0.0409, 0.2436, 0.7304], ["O", 0.7006, 0.7776, 0.4896], ["O", 0.4605, 0.2348, 0.9448], ["O", 0.83, 0.1499, 0.6076], ["Al", 0.8848, 0.3271, 0.8473], ["Y", 0.1829, 0.0435, 0.842], ["Al", 0.5219, 0.5329, 0.533], ["O", 0.5545, 0.8692, 0.5683], ["O", 0.9845, 0.2518, 0.8143], ["O", 0.0649, 0.5681, 0.7073], ["O", 0.8409, 0.0095, 0.9452], ["Al", 0.942, 0.1331, 0.9221], ["Y", 0.8005, 0.586, 0.6116], ["O", 0.8726, 0.3888, 0.4566], ["Y", 0.9948, 0.2921, 0.6009], ["Al", 0.0145, 0.7135, 0.6898], ["Al", 0.1116, 0.1217, 0.5141], ["Al", 0.3054, 0.3609, 0.676], ["Al", 0.6685, 0.2806, 0.7821], ["O", 0.2095, 0.5685, 0.5675], ["O", 0.2389, 0.1748, 0.7862], ["O", 0.6551, 0.6513, 0.7244], ["Al", 0.6098, 0.461, 0.8524], ["O", 0.4352, 0.6668, 0.5529], ["O", 0.3784, 0.8759, 0.4519], ["O", 0.4222, 0.0051, 0.7503], ["O", 0.2237, 0.0606, 0.9628], ["O", 0.991, 0.7831, 0.9531], ["O", 0.1835, 0.3149, 0.5761], ["Al", 0.2755, 0.6941, 0.5394], ["O", 0.1991, 0.3985, 0.8785], ["O", 0.1133, 0.1418, 0.6331], ["O", 0.7391, 0.0211, 0.5286], ["O", 0.9423, 0.4774, 0.8595], ["O", 0.1967, 0.2184, 0.4815], ["O", 0.201, 0.0639, 0.5575], ["Al", 0.025, 0.453, 0.6724], ["Al", 0.2394, 0.1748, 0.5958], ["Al", 0.2813, 0.8082, 0.66], ["O", 0.2603, 0.8284, 0.7156], ["O", 0.0702, 0.1118, 0.8911], ["O", 0.8388, 0.2137, 0.8866], ["Al", 0.6354, 0.8955, 0.5198], ["O", 0.2316, 0.7203, 0.4862], ["O", 0.0204, 0.5085, 0.6184], ["Y", 0.4815, 0.0253, 0.6103], ["O", 0.1534, 0.6267, 0.8896], ["O", 0.6193, 0.4131, 0.6622], ["O", 0.9069, 0.7449, 0.876], ["O", 0.8118, 0.6333, 0.8018], ["Al", 0.7687, 0.0839, 0.6555], ["O", 0.489, 0.3844, 0.876], ["O", 0.0536, 0.9968, 0.4832], ["O", 0.111, 0.025, 0.7094], ["O", 0.6925, 0.2441, 0.4827], ["O", 0.2435, 0.8627, 0.7953], ["O", 0.0159, 0.2278, 0.9596], ["O", 0.523, 0.2173, 0.7708], ["Y", 0.9976, 0.7799, 0.514], ["Y", 0.2156, 0.5778, 0.7538], ["Al", 0.514, 0.7345, 0.5987], ["O", 0.3663, 0.8639, 0.9807], ["Al", 0.0829, 0.6463, 0.5943], ["O", 0.7192, 0.4044, 0.747], ["Al", 0.1444, 0.1756, 0.6914], ["O", 0.3066, 0.2151, 0.7037], ["O", 0.8868, 0.8665, 0.4521], ["O", 0.3724, 0.3759, 0.4528], ["Al", 0.109, 0.5019, 0.8458], ["Y", 0.0983, 0.9434, 0.6087], ["O", 0.0153, 0.7956, 0.7377], ["O", 0.8706, 0.9786, 0.6784], ["Y", 0.9098, 0.0833, 0.7405], ["O", 0.5063, 0.8316, 0.8005], ["Al", 0.6275, 0.1354, 0.5143], ["Al", 0.0592, 0.7499, 0.9037], ["Y", 0.5944, 0.0058, 0.7891], ["Al", 0.818, 0.8749, 0.9068], ["Y", 0.2149, 0.2322, 0.9281], ["Al", 0.2152, 0.7444, 0.8394], ["O", 0.3016, 0.9396, 0.6293], ["O", 0.1525, 0.4288, 0.7934], ["O", 0.4003, 0.6804, 0.7532], ["O", 0.4063, 0.7187, 0.6434], ["Al", 0.8677, 0.0675, 0.5589], ["O", 0.8697, 0.3822, 0.9906], ["Al", 0.373, 0.163, 0.7533], ["Y", 0.9014, 0.8273, 0.8002], ["O", 0.5741, 0.5482, 0.8048]]}, "definitions": "The barrier for holes is the channel's valence edge less the insulator's, and that for electrons is the insulator's conduction edge less the channel's. By our own rule, the glass's valence edge passes over one filled level for every 20 anions, which in oxides usually puts it 0.2 to 0.7 eV under the highest, and with nitrogen can put it further. Its conduction edge passes over up to as many empty levels that are spread over fewer than ten atoms.", "run_times": ["r²SCAN and HSE06 on the channel's crystal in our DFT code (8 atoms): 26 s on 16 vCPUs (Intel Xeon).", "melt, quench and vibrations of the glass with PET-MAD, 6 runs (115 atoms): 1,015 to 2,264 s each on 4 vCPUs (AMD EPYC, Intel Xeon).", "r²SCAN relaxation of the glass in our DFT code, 6 runs (115 atoms): 102 to 998 s each on 16 vCPUs (AMD EPYC, Intel Xeon).", "levels of the glass in our DFT code, once with HSE06 and twice with dielectric-dependent PBE0, 6 runs (115 atoms): 194 to 282 s each on 16 vCPUs (AMD EPYC, Intel Xeon).", "melt and quench of the insulator on the channel with PET-MAD, 10 runs (229 atoms): 695 to 1,360 s each on 16 vCPUs (AMD EPYC, Intel Xeon).", "r²SCAN relaxation of the stack in our DFT code, 10 runs (229 atoms): 89 to 233 s each on 16 vCPUs (AMD EPYC, Intel Xeon)."]}